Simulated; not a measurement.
{"formula": "AgCd2GaSe4", "space_group": "I-42m", "property": "surface energy and band edges", "of": {"face": "(0 0 1)", "termination": "half a plane of Cd, with 2 Se at 1.53 Å beneath it as cut"}, "method": {"name": "r²SCAN+rVV10 on a slab, with HSE06 for the band edges that are marked so", "program": "dft", "known_error": "In our tests on ten faces, ionisation energies were on average 0.4 eV off in HSE06 and 0.8 in r²SCAN, and up to 1.1 and 1.7 too low (MgO), and seven faces' affinities 0.3 and 0.4 eV off on average, and up to 0.9 and 1.2; the surface energy is untested."}, "notes": ["The cut leaves half of one plane on each side, and a face that ends in a whole plane can have very different values.", "The cut breaks 10.9 Cd–Se (2.64 Å) bonds per nm², for the two new faces together.", "The slab is bare and stoichiometric. A learned potential (PET-OMat) chose its cut and starting positions, from which r²SCAN+rVV10 relaxed it, with its middle held. A reconstruction may have been missed.", "The remaining notes are on the crystal's structure and ground state.", "r²SCAN+rVV10 puts Cu's and Ag's filled d levels too high, so such a compound's gap is typically 0.6 to 1.1 eV too narrow, and can close."], "caution": "Some of these results are doubtful; see the notes after them.", "structure": {"cell": {"a": 6.053, "c": 11.533}, "sites": [["Ag", "2a", 0, 0, 0], ["Cd", "4d", 0, 0.5, 0.25], ["Ga", "2b", 0, 0, 0.5], ["Se", "8i", 0.2334, 0.2334, 0.383]], "relaxed_in": "r²SCAN+rVV10", "starting_structure": "a calculated one from the Alexandria database", "slab": {"atoms": 32, "thickness_A": 23.1, "surface_cell": {"a": 6.05, "b": 6.05, "gamma": 90.0}}}, "values": {"surface_energy_J_per_m2": 0.55, "ionisation_energy_eV": 5.47, "electron_affinity_eV": 4.6, "ionisation_energy_hse06_eV": 5.81, "electron_affinity_hse06_eV": 4.36, "gap_at_face_eV": 0.88, "tensile_surface_stress_averaged_over_directions_N_per_m": 0.3, "outer_atoms_move_out_from_slab_middle_A": {"Cd": -1.39}}, "ground_state": {"method": "r²SCAN+rVV10", "program": "dft", "energy_above_hull_meV_per_atom": 2, "magnetic_order": "none"}, "notes_on_the_results": {"notes": ["Relaxing moves Cd atoms by up to 1.4 Å, so the values are of a face that has rearranged, and may no longer end as it was cut."]}, "run_times": {"this_property": ["The learned potential PET-OMat, first guess at the structure, which DFT may not use (8 atoms): 9 s on 4 vCPUs (AMD EPYC).", "The learned potential PET-OMat, screening and relaxations of candidate slabs, 3 runs (at most 128 atoms): from 61 s (1 face) to 3.9 min (13 faces) on 16 vCPUs, summing to 6.1 min.", "r²SCAN+rVV10 single point, 8 runs (cell with vacuum): from 19 s (24 atoms, 25 k-points) to 2.0 min (64 atoms, 15 k-points) on 16 vCPUs (AMD EPYC), summing to 6.5 min.", "r²SCAN+rVV10 single point, 5 runs: from 17 s (8 atoms, 128 k-points) to 58 s (16 atoms, 105 k-points) on 4 vCPUs (AMD EPYC), summing to 2.9 min.", "r²SCAN+rVV10 relaxation in a fixed cell, 6 runs (cell with vacuum): from 30 s (32 atoms, 16 k-points, 3 steps) to 2.9 min (64 atoms, 8 k-points, 6 steps) on 16 vCPUs (AMD EPYC), summing to 7.3 min.", "r²SCAN+rVV10 single point with band energies, 3 runs (cell with vacuum): from 35 s (32 atoms, 25 k-points, bands at 16 k-points) to 3.4 min (64 atoms, 15 k-points, bands at 14 k-points) on 16 vCPUs (AMD EPYC), summing to 5.0 min.", "r²SCAN+rVV10 single point with band energies, 2 runs (8 atoms, bands at 1 k-point): 12 s (75 k-points) and 14 s (5×5×5 k-mesh) on 4 vCPUs (AMD EPYC).", "HSE06 single point with band energies (8 atoms, 75 k-points, bands at 1 k-point): 38 s on 16 vCPUs (AMD EPYC).", "HSE06 single point, 2 runs (24 atoms, 9 k-points, cell with vacuum): 6.5 to 11 min each on 16 vCPUs (AMD EPYC).", "HSE06 single point (48 atoms, 6 k-points, cell with vacuum): 3.5 h on 32 vCPUs (AMD EPYC).", "Together these used 124 vCPU-hours.", "These runs were for 3 cuts of its faces together."]}}